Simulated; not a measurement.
{"formula": "La3Pd2Au4", "space_group": "C2/m", "property": "Mössbauer parameters", "of": {"nucleus": "197Au"}, "method": {"name": "r²SCAN", "program": "dft", "known_error": "Those of linear gold(I) were 11 to 38% too small, and those of square-planar gold(III) up to 1.9 mm/s off, most of all where the measured one is near zero."}, "notes": ["Spin–orbit coupling is left out, which can move the gradients at and beside Au. In our tests it moved some heavy elements' by next to nothing, and Bi's in Bi₂Se₃ by over half.", "Where the asymmetry is near 1, the signs and Vzz's axis say little.", "The line was fitted to shifts from −1.47 to +2.45 mm/s, so one outside that range may be further off."], "values": {"sites": {"Au1": {"isomer_shift_mm_per_s": null, "quadrupole_splitting_mm_per_s": 3.06, "Vzz_1e21_V_per_m2": 27.6, "asymmetry": 0.53, "Vzz_axis": "at 85° to its shortest bond (to Pd)"}, "Au2": {"isomer_shift_mm_per_s": null, "quadrupole_splitting_mm_per_s": 3.48, "Vzz_1e21_V_per_m2": 28.4, "asymmetry": 0.99}}}, "structure": {"cell": {"a": 11.596, "b": 4.376, "c": 9.379, "beta": 115.75}, "sites": [["La", "2a", 0, 0, 0], ["La", "4i", 0.3226, 0, 0.3496], ["Pd", "4i", 0.3888, 0, 0.7327], ["Au", "4i", 0.0337, 0, 0.374], ["Au", "4i", 0.2745, 0, 0.9288]], "relaxed_in": "r²SCAN", "starting_structure": "a calculated one from the Alexandria database"}, "ground_state": {"method": "r²SCAN", "program": "dft", "energy_above_hull_meV_per_atom": 24, "magnetic_order": "none"}, "notes_on_the_results": {"notes": ["The parameters are for atoms at rest. Velocities are for the γ ray of 77.3 keV. The splitting has the sign of eQVzz, for the ground level's tabulated quadrupole moment Q of +547 mb (Stone, IAEA, INDC(NDS)-0833, 2021). A site's number counts its element's sites in the structure's order.", "At Au1 the isomer shift comes out as +5.72 mm/s.", "At Au2 the isomer shift comes out as +5.25 mm/s.", "At Au2 the asymmetry is so near 1 that the quadrupole splitting and Vzz have no sign.", "By Löwdin's projections in the DFT code, Au1's d orbitals hold 9.65 electrons, and dxy + dx²−y² − (dxz + dyz)/2 − dz² is −0.01, with z along the axis of Vzz; Au2's d orbitals hold 9.66 electrons, and dxy + dx²−y² − (dxz + dyz)/2 − dz² is −0.02, with z along the axis of Vzz. These counts move charge from anions to cations, so they compare only between sites with like neighbours, and to about 0.03 electron. A positive imbalance makes Vzz more positive, but uneven p orbitals, which aren't counted, often outweigh it.", "The isomer shift is against a source in Pt, from the density at the nucleus by a straight line that is fitted to the measured shifts of 12 sites. It misses those by nearly a fifth of their range, so the shift isn't given as a value."]}, "run_times": {"this_property": ["r²SCAN single point with electric field gradients (9 atoms, 1,920 k-points): 2.0 min on 16 vCPUs (Intel Xeon).", "r²SCAN single point with electric field gradients on a coarser k-mesh as a check (9 atoms, 972 k-points): 86 s on 4 vCPUs (Intel Xeon).", "r²SCAN single point (9 atoms, 480 k-points): 20 s on 16 vCPUs (AMD EPYC).", "Together these used 43 vCPU-minutes."]}}